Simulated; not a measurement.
{"formula": "Hf6MoZn5", "space_group": "Cmmm", "property": "optical response and colour of a metal", "method": {"name": "r²SCAN", "program": "dft", "known_error": "In our tests on 21 metals, its reflectance near 633 nm missed the measured one by 4 percentage points in the median, but by 19 to 28 in copper, TiN and AuAl₂, and in an earlier test by 38 in VN."}, "notes": ["The spectrum is that of independent particles, without local fields or spin–orbit coupling. The free electrons' damping isn't calculated, but taken as 0.1 eV. The transitions between bands are smeared by 0.1 eV, and their lifetimes, which would smooth peaks and dips, are left out.", "A reflectance is a flat surface's at normal incidence, and the colour is that of its mirror reflection in daylight. They and ε are means over polarisations. The film is free-standing and has that mean ε, and the sunlight is AM1.5G. The sphere is far smaller than the wavelength, and a value for a range is a mean over photon energy.", "The lowest plasmon is taken as the first energy at which ε₁ rises through zero with an ε₂ under 2, or under 5 if that zero is sharp. The strongest peak of energy loss can lie far higher. Over 8 eV ε₁ often grazes zero, so the plasmon can be many eV wide, and another zero could have counted. Its energy hasn't been tested against measurement."], "values": {"unscreened_plasma_energy_of_free_electrons_eV": 2.61, "least_unscreened_plasma_energy_over_polarisations_eV": 2.03, "polarisation_of_plasmon_and_onset": "along a", "lowest_plasmon_eV": 16.64, "interband_onset_eV": null, "reflectance_percent": {"450 nm": 53, "550 nm": 54, "633 nm": 53, "650 nm": 53}, "permittivity_at_633_nm": {"ε1": 8.2, "ε2": 25}, "interband_ε2": {"0.5 eV": 30, "0.75 eV": 22, "1 eV": 22, "1.25 eV": 25, "1.5 eV": 28, "2 eV": 25, "3 eV": 19, "5 eV": 7.7}, "colour_CIELAB": {"L*": 78, "a*": 0, "b*": 1, "C*": 1}, "sunlight_absorbed_by_an_opaque_piece_percent": 46, "daylight_through_a_10_nm_film_percent": 18, "width_of_hyperbolic_range_eV": 0.0, "absorption_of_a_small_sphere_in_water_um2_per_um3": {"400 to 700 nm": 11, "700 to 1350 nm": 3.7}, "mean_interband_ε2_from_800_to_2500_nm": 24}, "structure": {"cell": {"a": 4.67, "b": 13.975, "c": 6.566}, "sites": [["Hf", "4k", 0, 0, 0.2498], ["Hf", "8n", 0, 0.3342, 0.2474], ["Mo", "2b", 0.5, 0, 0], ["Zn", "2c", 0.5, 0, 0.5], ["Zn", "4i", 0, 0.1625, 0], ["Zn", "4j", 0, 0.1687, 0.5]], "relaxed_in": "r²SCAN", "starting_structure": "a calculated one from the Alexandria database"}, "ground_state": {"method": "r²SCAN", "program": "dft", "energy_above_hull_meV_per_atom": 0, "magnetic_order": "none"}, "notes_on_the_results": {"notes": ["The free electrons' plasma energy is 2.61 eV (3.0 along a, 2.0 along b and 2.6 along c). The plasmon is given for light polarised along a, where the crystal conducts best. That polarisation's ε₁ first rises through zero at 0.63 eV, but with an ε₂ of 20 that is too damped to count as a plasmon. The lowest zero that is sharp, or has little loss, is the plasmon at 16.64 eV.", "Up to 8 eV, the mean ε₂ of the transitions between bands has a local peak of 28 at 1.6 eV. For light polarised along a, the ε₂ of the transitions between bands is already over 1 at 0.3 eV, the lowest energy that is looked at, so no onset is given. A clear window, in which it stays under 1 just above the plasmon, is looked for only where the plasmon lies under 5 eV.", "At 633 nm, depending on the polarisation, it reflects 54% along a, 55% along b and 51% along c, a contrast of 4 points.", "The absorption of a small sphere of it in water has no strong, clear peak between 0.5 and 5 eV, but rises to 68 μm² per μm³ by 5 eV. The sphere's plasmon needs ε₁ near −3.5 and a small ε₂.", "From 2.80 eV to 3.15 eV, ε₁ is negative for one polarisation and positive for another, and that is the widest of several such stretches. But to count as hyperbolic it has to be larger in size than ε₂ in both, and no such range is 0.05 eV wide. Within that stretch it comes nearest at 3.06 eV, where ε is −0.11 + 18i along a, −0.67 + 19i along b and 0.68 + 21i along c."]}, "run_times": {"this_property": ["r²SCAN single point with independent-particle optics (12 atoms, 320 k-points, 80-point k-mesh for the optics, 214 bands, k·p interpolation between the k-points): 2.2 min on 4 vCPUs (AMD EPYC)."]}}